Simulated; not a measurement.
{"formula": "Mg3Al2Si3O12", "space_group": "Ia-3d", "property": "point defect", "of": {"defect": "Mg vacancy"}, "method": {"name": "HSE06 supercell at one k-point, with the atoms held where r²SCAN left them after a search in PBEsol, and corrected for its size", "program": "VASP 6.6.1, with our DFT code for the band gap and the permittivities, and pydefect 0.10.1 for the correction", "known_error": "This sort of defect wasn't checked systematically, but donors' levels deeper than 0.1 eV were 0.3 eV from measured ones on average, and anion vacancies' 0.5 eV; it binds localised holes less deeply than our study in r²SCAN, by up to 2 eV in the widest gaps."}, "notes": ["At a charge of 0 or above, the vacancy's holes can bond the anions around it in many ways. So further starting structures brought those anions together, or moved one towards the empty site. The most promising new structures, if any, were also relaxed in r²SCAN, and count where it finds them clearly lower. A still lower one isn't ruled out.", "Only the nearest neighbours are listed, so longer bonds may be left out.", "The remaining notes are on the crystal's structure and ground state.", "The gap in r²SCAN is typically 20 to 30% too narrow, by our tests."], "caution": "Some of these results are doubtful; see the notes after them.", "structure": {"cell": {"a": 11.449}, "sites": [["Mg", "24c", 0.125, 0, 0.25], ["Al", "16a", 0, 0, 0], ["Si", "24d", 0.375, 0, 0.25], ["O", "96h", 0.033, 0.5506, 0.3467]], "relaxed_in": "r²SCAN", "starting_structure": "a measured one from the Crystallography Open Database"}, "values": {"host_band_gap_eV": 7.05, "stable_charges": [2, 0, -2], "further_charges_may_be_stable": true, "transition_levels": [{"charges": "+2/0", "above_valence_band_eV": 0.33, "below_conduction_band_eV": 6.72}, {"charges": "0/-2", "above_valence_band_eV": 1.48, "below_conduction_band_eV": 5.57}]}, "ground_state": {"method": "r²SCAN", "program": "our DFT code", "energy_above_hull_meV_per_atom": 17, "magnetic_order": "none"}, "notes_on_the_results": {"notes": ["Charges from +4 to −2 were calculated, in a supercell of 80 atoms whose images lie 9.9 Å apart. There, at one mean-value k-point, away from Γ, VASP relaxed 38 defect structures with PBEsol, and then, with r²SCAN, the best at each charge that the defect held. A relaxation stops, often at its first step in the second functional, once it is predicted to gain under 4 meV more in the first or 8 meV in the second, and that gain is counted. One that runs out of steps may have up to 50 meV left. The size correction (after Kumagai and Oba) uses a static permittivity of 13.1.", "VASP then ran HSE06 on five of the defect's structures and on the perfect cell, with the atoms held. Those are the states that were stable in r²SCAN or might become so, and the hybrid hasn't tested any other charge. The valence-band top is the perfect cell's highest level, moved by r²SCAN's step from its k-point to the true top, and the gap of 7.1 eV is HSE06's by our DFT code.", "As the Fermi level rises through the gap, the defect's charge goes from +2 to 0, then −2. (+2/0) lies 0.33 eV above the valence-band top and 6.72 eV below the conduction-band bottom. It takes more than one electron at once, and there the charge +1 lies at most 0.33 eV higher (which is what a free hole adds to the charge of 0), so the size of any negative U isn't known. (0/−2) lies 1.48 eV above the valence-band top and 5.57 eV below the conduction-band bottom. It takes more than one electron at once (negative U), and there the charge −1 lies 0.14 eV higher.", "Counting from the valence-band top, the study from r²SCAN's energies, in the same gap, has (+2/0) at 0.34 eV; (0/−1) unsettled at 0.64 eV; (−1/−2) at 2.27 eV. That study's energy at a charge of −1 isn't plain r²SCAN's, whose self-interaction tends to spread a carrier. The trapped hole's energy is taken from its orbital, as calculated in the same structure without that carrier.", "At a charge of −2, its 8 nearest O (at first 2.20 to 2.34 Å away) move about 0.15 Å outwards. At a charge of 0, its 8 nearest O (at first 2.20 to 2.34 Å away) move by up to 0.2 Å outwards and 0.2 Å inwards, and two O have formed a bond of 1.50 Å. At a charge of +2, one O atom nearby moves 2.0 Å, into the empty site, and then has 2 O at 1.50 to 1.53 Å.", "At a charge of +2, HSE06 leaves a force of 1.5 eV/Å, net of any in the perfect cell, on an atom, so that state might gain up to some tenths of an eV by relaxing. With self-interaction taken out, the study in r²SCAN traps a hole 2.27 eV from the valence-band top, at a charge of −1. Methods can differ by half an eV or more on such a carrier, even on one structure.", "In the study in r²SCAN, the last hole at a charge of +2 is bound hardly more deeply, if at all, than one that traps itself in the perfect crystal, which gains 1.09 eV with its self-interaction avoided. So it may belong or pass to the host, and that charge may not be stable. HSE06 often makes so wide a gap too narrow, by a few tenths of an eV or, in the widest, by over 2 eV, so levels may lie further from one edge or both than is given, and one just inside the true gap may be missed."]}, "run_times": {"this_property": ["Our DFT code, r²SCAN single point (80 atoms, 3×3×3 k-mesh): 8 s on 16 vCPUs (AMD EPYC).", "Our DFT code, HSE06 single point (80 atoms, 2×2×2 k-mesh): 2.9 min on 16 vCPUs (AMD EPYC).", "Our DFT code, r²SCAN single point with band energies (80 atoms, 3×3×3 k-mesh, bands at 4 k-points): 12 s on 16 vCPUs (AMD EPYC).", "Our DFT code, r²SCAN DFPT Γ-point phonons, permittivity and Born charges with their ground state (80 atoms, 3×3×3 k-mesh, further k-points of its own for the field's response): 2.5 min on 16 vCPUs (AMD EPYC).", "pydefect, finite-size charge corrections, 48 runs: 2 to 3 s each on 4 vCPUs, summing to 1.8 min.", "Its runs, timed or not, include those on the perfect crystal, and the semilocal search for the defect's structures."]}}